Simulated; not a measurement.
{"formula": "Fe2VSe4", "space_group": "Cm", "property": "altermagnetism and spin splitting", "method": {"name": "r²SCAN+rVV10", "program": "dft", "known_error": "Its classing of a given order agreed with a second analysis for all 137 antiferromagnets in our tests, so it is as sure as the calculated order and structure."}, "notes": ["These values belong to the calculated collinear order, which may well not be the real one, and another order would have others.", "The remaining notes are on the crystal's structure and ground state.", "Without a U, r²SCAN+rVV10 can turn an insulating sulfide or selenide with moments into a metal, as r²SCAN did GaV₄S₈ in our tests, though most such metals had no gap in HSE06 either.", "r²SCAN+rVV10 can give a metal moments that are too large, or that the real one lacks, and can choose the wrong order."], "caution": "The crystal's structure or ground state is in some doubt; see the notes after the results.", "structure": {"cell": {"a": 13.212, "b": 3.464, "c": 7.345, "beta": 118.43}, "sites": [["Fe", "2a", 0, 0, 0], ["Fe", "2a", 0.3084, 0, 0.8977], ["V", "2a", 0.6463, 0, 0.8963], ["Se", "2a", 0.1194, 0, 0.6415], ["Se", "2a", 0.4205, 0, 0.7231], ["Se", "2a", 0.6304, 0, 0.2163], ["Se", "2a", 0.8636, 0, 0.15]], "relaxed_in": "r²SCAN+rVV10", "starting_structure": "a calculated one from the Alexandria database"}, "values": {"is_altermagnet": false, "largest_spin_moment_within_a_sphere_μB": 2.99}, "ground_state": {"method": "r²SCAN+rVV10", "program": "dft", "energy_above_hull_meV_per_atom": 97, "magnetic_order": "antiferromagnetic"}, "notes_on_the_results": {"notes": ["In the calculated order, spins are opposed in all of the Fe2–V pairs at 2.75 Å and in all of the Fe1–Fe2 pairs at 2.86 Å. An element's sites are numbered as they come in the structure. The real crystal's pattern can be another.", "It isn't an altermagnet, since a translation takes one spin's atoms to the other's, which makes the two spins' bands the same at every k-point. None of the orders that were searched is one.", "The remaining notes are on the crystal's structure and ground state.", "The crystal's relaxation began in space group P1 with 7 atoms in the primitive cell, and ended within 0.03 Å of the higher symmetry of space group Cm.", "Another structure of this formula, one from the Materials Project in space group Cm too but with its atoms arranged differently, lies 55 meV per atom below the crystal.", "Another structure of this formula, one from the Materials Project in space group C2/m, lies 36 meV per atom below the crystal."]}}